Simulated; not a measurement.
{"formula": "CsAgHg2Cl6", "space_group": "C2/c", "property": "orbital make-up of the electronic states", "method": {"name": "r²SCAN+rVV10, with Löwdin's projections of the states", "program": "our DFT code", "known_error": "In our tests on 61 crystals, our DFT code and VASP agreed within 0.05 eV on a centre and 1 point on a share nine times in ten, but another choice of orbitals often changes a share by 10 to 60% of itself, and typically moves a centre by 0.1 eV, or by 0.3 for an early metal's d and 0.7 for a metal's p."}, "notes": ["Our DFT code projects the states on free atoms' orbitals, made orthogonal by Löwdin's method, and our own script averages over energy, so counts and shares are approximate.", "A shell's centre is the mean energy of the middle 80% of its filled states, over all its element's atoms, and its marks are the means around their 10% and 90% points. Its count includes its share of the bonds, so a formally empty shell has one too.", "Energies are from the valence-band top, and states are counted down to −12 eV, or −17 for Cs 5p, Hg 5d and Cl 3p. A shell may have gaps between its marks, so its centre is a mean and needn't be a level. Weight in a distant band can pull a mark far out, and the centre too.", "The shares of the highest filled and the lowest empty state are means over any states that are degenerate with them. Those within 0.3 eV can differ, since a flatter band nearby can outweigh that state.", "The empty d shell of Cs isn't projected on, so the other atoms' shares take in part of that weight.", "These states are calculated without spin–orbit coupling, which would split Cs 5p and Hg 5d.", "The remaining notes are on the crystal's structure and ground state.", "r²SCAN+rVV10 puts Cu's and Ag's filled d levels too high, so such a compound's gap is typically 1 to 2 eV too narrow, and can close."], "caution": "Some of these results are doubtful; see the notes after them.", "values": {"filled_shells": {"Cs 5p": {"electrons_per_atom": 6.0, "centre_eV": -6.73, "lower_mark_eV": -7.0, "upper_mark_eV": -6.0}, "Ag 4d": {"electrons_per_atom": 9.9, "centre_eV": -1.71, "lower_mark_eV": -3.1, "upper_mark_eV": -0.4}, "Hg 5d": {"electrons_per_atom": 9.9, "centre_eV": -5.85, "lower_mark_eV": -6.6, "upper_mark_eV": -4.2}, "Cl 3p": {"electrons_per_atom": 5.6, "centre_eV": -2.2, "lower_mark_eV": -4.5, "upper_mark_eV": -0.9}}, "shares_within_0.3_eV_of_the_valence_band_top_percent": {"Cl 3p": 47, "Ag 4d": 45, "Hg 5d": 1, "the rest": 7}, "shares_within_0.3_eV_of_the_conduction_band_bottom_percent": {"Cl 3p": 28, "Hg 5d": 3, "Ag 4d": 1, "the rest": 68}, "shares_of_the_highest_filled_state_percent": {"Cl 3p": 50, "Ag 4d": 43, "Hg 5d": 1, "the rest": 6}, "shares_of_the_lowest_empty_state_percent": {"Cl 3p": 25, "Hg 5d": 4, "Ag 4d": 1, "the rest": 70}}, "structure": {"cell": {"a": 14.921, "b": 11.989, "c": 7.474, "beta": 116.45}, "sites": [["Cs", "4e", 0, 0.2022, 0.25], ["Ag", "4e", 0, 0.6967, 0.25], ["Hg", "8f", 0.2463, 0.0774, 0.9379], ["Cl", "8f", 0.114, 0.4253, 0.1305], ["Cl", "8f", 0.1166, 0.036, 0.0271], ["Cl", "8f", 0.1565, 0.2732, 0.726]], "relaxed_in": "r²SCAN+rVV10", "starting_structure": "a calculated one from the Alexandria database"}, "ground_state": {"method": "r²SCAN+rVV10", "program": "our DFT code", "energy_above_hull_meV_per_atom": 38, "magnetic_order": "none"}, "notes_on_the_results": {"notes": ["The highest energy at which Cs 5p holds most of the states is −6.71 eV, with no empty range between that and the next filled states.", "The rest of the states lies in shells that aren't named, such as most elements' outer s, or in no orbital, as between the atoms. At the conduction-band bottom it is so large that the named shells are a poor description. Most metals' empty p shells aren't projected on, so their neighbours' counts and shares take in part of that weight."]}, "run_times": {"this_property": ["Our DFT code, r²SCAN+rVV10 single point with density of states (20 atoms, 36 k-points, 441-point k-mesh for the density of states): 99 s on 16 vCPUs (Intel Xeon)."]}}